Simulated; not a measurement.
{"formula": "Ba3RhZn", "space_group": "Pmmn", "property": "Bader charges", "method": {"name": "r²SCAN+rVV10, with Bader's analysis of the density", "program": "our DFT code", "known_error": "In our tests on over 100 crystals, our DFT code's and VASP's mean charges of an element differed by 0.01 e in the median, and by about 0.3 e at most, in perchlorates, where our DFT code's match a calculation with all the electrons."}, "notes": ["A Bader charge is not an oxidation state: in a salt it's usually smaller, and in an alloy it also counts how the atoms share the space.", "Our own script averages the atoms' charges, and gives any maximum of the density on a bond between two like atoms of a non-metal or metalloid to those atoms.", "Electrons between the atoms, as in an electride, count as an atom's unless the density has a maximum there."], "structure": {"origin_choice": 2, "cell": {"a": 4.371, "b": 11.296, "c": 7.575}, "sites": [["Ba", "2a", 0.25, 0.25, 0.1714], ["Ba", "4e", 0.25, 0.0687, 0.7381], ["Rh", "2b", 0.25, 0.75, 0.1436], ["Zn", "2b", 0.25, 0.75, 0.4716]], "relaxed_in": "r²SCAN+rVV10", "starting_structure": "a calculated one from the Alexandria database"}, "values": {"mean_charges_e": {"Ba": 0.91, "Rh": -1.76, "Zn": -0.96}, "mean_basin_volumes_Å3": {"Ba": 36.6, "Rh": 39.4, "Zn": 38.0}}, "ground_state": {"method": "r²SCAN+rVV10", "program": "our DFT code", "energy_above_hull_meV_per_atom": 78, "magnetic_order": "none"}, "run_times": {"this_property": ["Our DFT code, r²SCAN+rVV10 single point with Bader charges (10 atoms, 240 k-points): 20 s on 16 vCPUs (Intel Xeon)."]}}